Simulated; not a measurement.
{"formula": "SnSe", "space_group": "Cmcm", "property": "vacancy", "of": {"defect": "Se vacancy", "charge": 0}, "method": {"name": "r²SCAN+rVV10 supercell, relaxed in a fixed cell", "program": "dft", "known_error": "In 25 pure metals the vacancy's energy was 0.3 eV from the measured one on average and up to 1.1 eV off, and five vacancies other than O's in compounds with a gap were 0.2 to 1.1 eV too low; no alloy or metallic compound was checked, and of magnetic compounds only two oxides, whose O vacancies were 0.3 and 0.9 eV too high."}, "notes": ["It is in a supercell of 60 atoms that repeats every 11.8 Å.", "In the compound the chemical potential of Se is at most its element's, and wherever it is lower, the vacancy costs less by as much.", "Only the neutral defect was calculated, though in a crystal with a gap a charged one may cost less.", "The values leave out spin–orbit coupling.", "The remaining notes are on the crystal's structure and ground state.", "A real form can lie above another if it is made at high pressure or temperature. DFT can also misrank two forms, as r²SCAN puts rutile above anatase, and hcp Co above bcc."], "caution": "Some of these results are doubtful; see the notes after them.", "values": {"formation_energy_with_its_atom_put_in_its_element_eV": 2.35, "the_same_with_no_atom_moved_eV": 2.59, "element_as": "trigonal Se (space group P3_121)", "change_of_net_moment_muB": 0.0}, "structure": {"cell": {"a": 4.249, "b": 11.787, "c": 4.224}, "sites": [["Sn", "4c", 0, 0.1252, 0.25], ["Se", "4c", 0, 0.3547, 0.25]], "relaxed_in": "r²SCAN+rVV10", "starting_structure": "a measured one from the Crystallography Open Database"}, "ground_state": {"method": "r²SCAN+rVV10", "program": "dft", "energy_above_hull_meV_per_atom": 20, "magnetic_order": "none"}, "notes_on_the_results": {"notes": ["Another defect let the crystal relax to a form that is 6 meV per atom lower, so the crystal is unstable at 0 K, and these numbers are for the undistorted form.", "Relaxing moves the nearest atoms: 5 Sn by 0.07 to 0.42 Å inwards.", "The crystal's gap in r²SCAN+rVV10 is 0.29 eV, and the vacancy leaves 2.0 electrons in it, about 0.1 eV above the valence band.", "A learned potential (PET-OMat) gave DFT its first guess. It also pushed the atoms around this vacancy to look for other minima, and the lowest that it reached in that way led DFT to the same energy as another starting structure. From the undistorted crystal, DFT reached the same energy.", "The remaining notes are on the crystal's structure and ground state.", "The crystal lies 20 meV per atom above another structure of this formula, one from the Materials Project in space group Pnma.", "In r²SCAN+rVV10, a gap as narrow as this crystal's is often half the real one, or less."]}, "run_times": {"this_property": ["The learned potential PET-OMat, relaxations of a supercell with a vacancy (59 atoms, 1 defect position): 91 s on 16 vCPUs (AMD EPYC).", "r²SCAN+rVV10 relaxation in a fixed cell, 4 runs (8 k-points): from 66 s (60 atoms, 5 steps) to 2.4 min (59 atoms, 12 steps) on 16 vCPUs (AMD EPYC), summing to 7.1 min.", "r²SCAN+rVV10 single point, 9 runs: from 42 s (59 atoms, 8 k-points) to 2.0 min (60 atoms, 36 k-points) on 16 vCPUs (AMD EPYC), summing to 12 min.", "r²SCAN+rVV10 single point, 2 runs (4 atoms): 11 s (120 k-points) and 16 s (540 k-points) on 4 vCPUs (AMD EPYC).", "Together these used 5.5 vCPU-hours.", "Its runs, timed or not, include those on the perfect crystal, but not any shared ones behind its element's energy."]}}